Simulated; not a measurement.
{"material": "A free film of polar orthorhombic (Pca2₁) HfO2 with (100) faces, 6 layers of cations thick, in a 1×2 cell, at its crystal's own lattice, bare, doped with 1 × (1 La for Hf and 1 F for O) in the cell", "series": ["A free film of polar orthorhombic (Pca2₁) HfO2 with (100) faces, 6 layers of cations thick, in a 1×2 cell, at its crystal's own lattice, bare, doped with 1 × (a dopant's neutral group) in the cell. What changes is the dopant.", "A free film of HfO2, 6 layers of cations thick, with 4 in each, at its crystal's own lattice, doped with 1 × (1 La for Hf and 1 F for O) in the cell. What changes is the phase and its face.", "A free film of a compound in the phase polar orthorhombic (Pca2₁) with (100) faces, 6 layers of cations thick, in a 1×2 cell, at its crystal's own lattice, bare, doped with 1 × (1 La for the host's cation and 1 F for O) in the cell. What changes is the compound."], "method": "Plane-wave PAW DFT in VASP 6.6.1, with static nuclei and a 600 eV cutoff, on a neutral periodic film of Hf23LaO47F with 14 Å of vacuum and a dipole correction. It was cut from the crystal's r²SCAN+rVV10 structure (indexed on a cell of 5.225, 5.015 and 5.038 Å at 90.0°, 90.0° and 90.0°), with a face of 5.015 × 10.076 Å at 90.0°. Energies are on a 2×1 k-mesh that is shifted off Γ. Levels are on a 2×1 one with Γ, which can miss a band's edge, and so are HSE06's energies, as differences from r²SCAN+rVV10's. One-shot HSE06 is HSE06's energy and levels on r²SCAN+rVV10's orbitals, without self-consistency. There is no vibrational energy, substrate or electrode. The cell has 24 cation sites, 4 in each layer, so the dopants aren't dilute. At each depth the learned potential PET-MAD, with an electrostatic term of ours, searched their sites and surroundings, from the undoped film's r²SCAN+rVV10 structure. The dopants stay in the named layers of cations, or for an anion beside them, and anything that only balances their charge may lie about a layer further. The middle is only 2 layers under a face's, so it isn't the bulk. It is both central layers, which dopants may share, so the sign of the vacuum's step there can depend on which the search took. r²SCAN+rVV10 relaxed the lowest few, with every atom free and steps from PET-MAD, and the other functionals' values are single points on the lowest that keeps the phase, or failing that the lowest. For the solution energy the undoped film takes up 1 cation of hexagonal La2O3 and 1 HF and gives off 1 cation of monoclinic HfO2 and 0.5 H2O, with molecules as free ones at 0 K. By our own mark, a doped film keeps its phase if the bonds of the half of its cations that lie furthest from the dopants are, as vectors, within 0.16 Å of the undoped film's on average.", "known_errors": ["r²SCAN+rVV10's segregation energies, against 4 estimated from annealed surfaces (Y in ZrO2 and Al2O3, Ca in MgO and Mg in Al2O3): 143% off on average (our mark is 50%), and 3 are too large in size; 4 of 4 have the right sign. This missed our marks. Their trends across dopants, and the solution energies, are unchecked.", "The crystals' ionisation energies in HSE06, one-shot or self-consistent, against 9 from photoemission on oxides and GaN: 7% off on average (our mark is 10%), and 3 are too large in size; the changes between them are 71% off (mark 50%), and 24 of 27 go the right way. This missed our marks.", "A search with twice the effort, from another seed, found a lower form, by over 0.05 eV a cell, in 3 of 35 of the dopants' depths that keep their phase. The largest gain was 1.05 eV a cell, or 70% of their mean solution energy.", "In PBEsol, Quantum ESPRESSO's energies for each area differ from VASP's by 1.1% on average, in 82 of our bare films.", "On average over the 348 of our bare HfO2 films that had both, one-shot HSE06 differs from self-consistent HSE06 by 0.3% in the energy for each area, +0.05 eV (+0.6%) in the ionisation energy and +0.13 eV (+2.5%) in the gap.", "Another code, our DFT code, with its own PAW files, puts the polar, antipolar and tetragonal crystals' r²SCAN+rVV10 energies over the monoclinic's within 2.1 meV per cation of VASP's, and within 3.5%.", "A dopant's own empty level may be further off. One-shot gaps are wider than self-consistent ones by 10% in TiO2, 32% in CeO2, and within 5% of them in our other compounds that had both.", "A doped film often has several nearly tied forms, and which is lowest can change the vacuum's step by 1 eV, or as much as its whole size."], "doubts": ["Some of these results are doubtful; see the notes after them."], "thickness_at_the_crystal's_density_nm": 1.57, "segregation_energy_eV_per_La": {"about": "The film's energy with the dopants there, over that with them in its middle.", "in the top layer": {"r²SCAN+rVV10": -2.627, "r²SCAN": -2.526, "PBEsol": -2.348, "LDA": -2.414, "one-shot HSE06": -2.436, "methods_agree_on_the_sign": "yes"}, "in the second layer": {"r²SCAN+rVV10": -0.508, "r²SCAN": -0.444, "PBEsol": -0.613, "LDA": -0.758, "one-shot HSE06": -0.477, "methods_agree_on_the_sign": "yes"}}, "about_the_edges": "Against the vacuum beside each face. The film's own edges are its last filled and first empty levels, wherever in the film they lie.", "the_undoped_film's_own_edges_eV": {"r²SCAN+rVV10": {"top": {"ionisation_energy": 7.66, "electron_affinity": 3.38}, "bottom": {"ionisation_energy": 7.66, "electron_affinity": 3.38}, "gap": 4.29}, "one-shot HSE06": {"top": {"ionisation_energy": 8.44, "electron_affinity": 2.91}, "bottom": {"ionisation_energy": 8.43, "electron_affinity": 2.9}, "gap": 5.53}}, "about_the_sites": "Coordinations are Hoppe's effective ones, with their weighted bond lengths, and charges are Bader's.", "with_the_dopants": {"in the top layer": {"search": "PET-MAD relaxed 574 starts, of which 11 left the phase, and r²SCAN+rVV10 relaxed 4. Of PET-MAD's starts, 2 came from the forms that like dopants or hosts take. The others ended -0.35 (out of the phase), +0.14 and +0.19 eV from this one.", "r²SCAN+rVV10_change_in_the_bonds_far_from_them_A": 0.01, "that_change_in_each_layer_from_the_top_A": [0.33, 0.11, 0.02, 0.01, 0.01, 0.0], "solution_energy_eV_per_La": {"r²SCAN+rVV10": -2.73, "r²SCAN": -2.641, "PBEsol": -2.433, "LDA": -2.722, "one-shot HSE06": -2.548, "methods_agree_on_the_sign": "yes"}, "change_from_the_undoped_film_in_the_top's_vacuum_over_the_bottom's_eV": {"r²SCAN+rVV10": -1.02, "r²SCAN": -1.02, "PBEsol": -0.98, "LDA": -0.98}, "the_film's_own_edges_eV": {"r²SCAN+rVV10": {"top": {"ionisation_energy": 6.66, "electron_affinity": 2.36}, "bottom": {"ionisation_energy": 7.67, "electron_affinity": 3.37}, "gap": 4.3}, "one-shot HSE06": {"top": {"ionisation_energy": 7.43, "electron_affinity": 1.88}, "bottom": {"ionisation_energy": 8.44, "electron_affinity": 2.9}, "gap": 5.55}}, "r²SCAN+rVV10_sites": [{"what": "La", "depth_under_the_top_layer_A": -0.54, "coordination": 3.8, "bond_A": 2.305, "bader_charge_e": 2.2}, {"what": "F", "depth_under_the_top_layer_A": -1.2, "distances_to_those_before_A": [2.52], "as": "1 F on 2 cations at 2.29 Å, -0.79 e"}]}, "in the second layer": {"search": "PET-MAD relaxed 609 starts, of which 26 left the phase, and r²SCAN+rVV10 relaxed 5. Of PET-MAD's starts, 4 came from the forms that like dopants or hosts take. DFT was given 1 of its starts since a like film or a separate search had ended in that form. The others ended +0.15, +0.20, +0.20 and +0.33 (out of the phase) eV from this one.", "r²SCAN+rVV10_change_in_the_bonds_far_from_them_A": 0.02, "that_change_in_each_layer_from_the_top_A": [0.56, 0.3, 0.1, 0.03, 0.01, 0.01], "solution_energy_eV_per_La": {"r²SCAN+rVV10": -0.61, "r²SCAN": -0.559, "PBEsol": -0.697, "LDA": -1.066, "one-shot HSE06": -0.589, "methods_agree_on_the_sign": "yes"}, "change_from_the_undoped_film_in_the_top's_vacuum_over_the_bottom's_eV": {"r²SCAN+rVV10": 0.55, "r²SCAN": 0.55, "PBEsol": 0.48, "LDA": 0.48}, "the_film's_own_edges_eV": {"r²SCAN+rVV10": {"top": {"ionisation_energy": 8.22, "electron_affinity": 3.93}, "bottom": {"ionisation_energy": 7.67, "electron_affinity": 3.37}, "gap": 4.3}, "one-shot HSE06": {"top": {"ionisation_energy": 9.0, "electron_affinity": 3.45}, "bottom": {"ionisation_energy": 8.45, "electron_affinity": 2.9}, "gap": 5.55}}, "r²SCAN+rVV10_sites": [{"what": "La", "depth_under_the_top_layer_A": 2.55, "coordination": 6.5, "bond_A": 2.363, "bader_charge_e": 2.16}, {"what": "F", "depth_under_the_top_layer_A": 1.96, "distances_to_those_before_A": [2.35], "as": "1 F on 3 cations at 2.33 Å, -0.82 e"}]}, "in the middle": {"search": "PET-MAD relaxed 575 starts, of which 106 left the phase, and r²SCAN+rVV10 relaxed 4. Of PET-MAD's starts, 3 came from the forms that like dopants or hosts take. The others ended +0.00, +0.00 and +0.13 (out of the phase) eV from this one.", "r²SCAN+rVV10_change_in_the_bonds_far_from_them_A": 0.06, "that_change_in_each_layer_from_the_top_A": [0.02, 0.04, 0.1, 0.24, 0.25, 0.17], "solution_energy_eV_per_La": {"r²SCAN+rVV10": -0.102, "r²SCAN": -0.115, "PBEsol": -0.084, "LDA": -0.308, "one-shot HSE06": -0.112, "methods_agree_on_the_sign": "yes"}, "change_from_the_undoped_film_in_the_top's_vacuum_over_the_bottom's_eV": {"r²SCAN+rVV10": 0.11, "r²SCAN": 0.12, "PBEsol": 0.11, "LDA": 0.11}, "the_film's_own_edges_eV": {"r²SCAN+rVV10": {"top": {"ionisation_energy": 7.67, "electron_affinity": 3.42}, "bottom": {"ionisation_energy": 7.55, "electron_affinity": 3.3}, "gap": 4.25}, "one-shot HSE06": {"top": {"ionisation_energy": 8.45, "electron_affinity": 2.94}, "bottom": {"ionisation_energy": 8.33, "electron_affinity": 2.82}, "gap": 5.51}}, "r²SCAN+rVV10_sites": [{"what": "La", "depth_under_the_top_layer_A": 8.16, "coordination": 6.8, "bond_A": 2.378, "bader_charge_e": 2.17}, {"what": "F", "depth_under_the_top_layer_A": 10.18, "distances_to_those_before_A": [2.53], "as": "1 F on 3 cations at 2.27 Å, -0.79 e"}]}}, "r²SCAN+rVV10_structure_with_the_dopants_in_the_top_layer": {"cell_A": [[5.015, 0.0, 0.0], [0.0, 10.076, 0.0], [0.0, 0.0, 29.5]], "fractional_positions": {"F": "0.5513 0.4573 0.7619", "O": "0.8617 0.7566 0.7553; 0.4302 0.9826 0.7530; 0.0385 0.2699 0.7495; 0.9225 0.0411 0.6952; 0.9708 0.5335 0.6944; 0.4976 0.2446 0.6843; 0.4560 0.7515 0.6797; 0.5039 0.4910 0.6689; 0.4515 0.0037 0.6650; 0.9409 0.7967 0.6583; 0.9773 0.2805 0.6567; 0.0694 0.5496 0.6062; 0.0570 0.0421 0.6044; 0.5382 0.2498 0.5917; 0.5417 0.7468 0.5901; 0.5392 0.4985 0.5804; 0.5332 0.9982 0.5797; 0.0672 0.2995 0.5664; 0.0648 0.7957 0.5656; 0.9382 0.5482 0.5165; 0.9367 0.0485 0.5163; 0.4669 0.2475 0.5016; 0.4649 0.7476 0.5009; 0.4681 0.4975 0.4916; 0.4661 0.9974 0.4914; 0.9384 0.2976 0.4769; 0.9365 0.7984 0.4766; 0.0652 0.5469 0.4274; 0.0634 0.0468 0.4271; 0.5363 0.2475 0.4130; 0.5365 0.7474 0.4128; 0.5339 0.4967 0.4011; 0.5325 0.9967 0.4008; 0.0628 0.2947 0.3882; 0.0624 0.7942 0.3880; 0.9514 0.5377 0.3368; 0.9514 0.0375 0.3367; 0.4772 0.2458 0.3259; 0.4766 0.7458 0.3258; 0.4813 0.4943 0.3075; 0.4815 0.9942 0.3072; 0.9579 0.2796 0.2996; 0.9571 0.7799 0.2994; 0.0073 0.5090 0.2447; 0.0075 0.0092 0.2446; 0.4963 0.2421 0.2382; 0.4957 0.7416 0.2381", "La": "0.2430 0.6439 0.7394", "Hf": "0.2466 0.1241 0.7193; 0.7008 0.8838 0.7139; 0.7781 0.3697 0.7122; 0.7412 0.6259 0.6375; 0.7346 0.1204 0.6340; 0.2781 0.3805 0.6256; 0.2622 0.8678 0.6240; 0.2633 0.1234 0.5468; 0.2701 0.6216 0.5463; 0.7386 0.3728 0.5356; 0.7349 0.8723 0.5354; 0.7357 0.1225 0.4575; 0.7370 0.6229 0.4574; 0.2682 0.3718 0.4466; 0.2673 0.8719 0.4464; 0.2636 0.6232 0.3679; 0.2626 0.1235 0.3679; 0.7393 0.3715 0.3574; 0.7389 0.8714 0.3573; 0.7430 0.6256 0.2758; 0.7433 0.1256 0.2758; 0.2596 0.3689 0.2699; 0.2595 0.8688 0.2697"}}, "notes_on_the_results": {"doubts": ["The film with the dopants in the top layer is only metastable. Another, in which the bonds far from them change by 0.49 Å, lies 0.35 eV a cell lower in r²SCAN+rVV10. No barrier towards the lower film was calculated, so this one may only rest on a shoulder on the way there.", "The undoped film may have such a lower form too, whether or not its own record has found one, so this doesn't show that the dopants cause it."]}, "run_times": ["a crystal's r²SCAN+rVV10 relaxation in VASP, with steps from PET-MAD, 2 runs (5 to 12 atoms): 430 to 461 s each on 8 vCPUs (AMD EPYC).", "a search of the faces with the learned potential PET-MAD, 4 runs (36 to 72 atoms): 100 to 260 s each on 16 vCPUs (AMD EPYC, Intel Xeon).", "a film's r²SCAN+rVV10 relaxation in VASP, with steps from PET-MAD, 21 runs (36 to 72 atoms): 601 to 3,122 s each on 16 vCPUs (AMD EPYC, Intel Xeon).", "a search of the dopants' sites with the learned potential PET-MAD, 12 runs (72 atoms): 180 to 516 s each on 32 vCPUs (AMD EPYC, Intel Xeon).", "a search of the dopants' sites with the learned potential PET-MAD, 4 runs (72 atoms): 29 to 132 s each on 8 vCPUs (AMD EPYC).", "a film's single points in VASP, in r²SCAN+rVV10, r²SCAN, PBEsol and the LDA, with Bader's charges by critic2, 4 runs (72 atoms): 1,586 to 2,214 s each on 16 vCPUs (AMD EPYC, Intel Xeon).", "a film's one-shot HSE06 single point in VASP, after one in r²SCAN+rVV10, 4 runs (72 atoms): 919 to 1,246 s each on 16 vCPUs (AMD EPYC).", "a crystal's single points in VASP, in r²SCAN+rVV10, r²SCAN, PBEsol and the LDA, with Bader's charges by critic2, 2 runs (5 to 24 atoms): 186 to 468 s each on 8 vCPUs (AMD EPYC).", "a crystal's one-shot HSE06 single point in VASP, after one in r²SCAN+rVV10, 3 runs (5 to 24 atoms): 135 to 284 s each on 8 vCPUs (AMD EPYC).", "a crystal's r²SCAN+rVV10 relaxation in VASP, with steps from PET-MAD (12 atoms): 473 s on 16 vCPUs (AMD EPYC).", "a crystal's single points in VASP, in r²SCAN+rVV10, r²SCAN, PBEsol and the LDA, with Bader's charges by critic2 (12 atoms): 176 s on 16 vCPUs (AMD EPYC).", "a molecule's r²SCAN+rVV10 relaxation in VASP, and its single points in the other functionals, 2 runs (2 to 3 atoms): 457 to 496 s each on 16 vCPUs (AMD EPYC)."]}